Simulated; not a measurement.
{"material": "amorphous Sb₄₀As₂₆Se₃₄", "nominal_atomic_percent": {"As": 26.0, "Sb": 40.0, "Se": 34.0}, "how_its_cells_were_made": "A learned potential (a NEP) cooled 6 melts of about 100 atoms (starting temperature 1200 K) at 0.7 K/ps, under 0.3 GPa, and another, PET-MAD, annealed them. VASP, in r²SCAN+rVV10 without spin, then relaxed each glass's atoms and volume at 0 K. The melts were cooled under a load, which was chosen to bring six trial glasses near their measured densities. So fast a quench leaves more disorder than a real glass has, and the composition may really crystallise or unmix.", "cell": "Number 6 of 6. One cell's values scatter about the glass's.", "atoms_in_the_cell": {"As": 26, "Sb": 40, "Se": 34}, "structure": {"method": "A learned potential's quench, last relaxed in r²SCAN+rVV10 by our DFT code.", "cubic_cell_side_angstrom": 14.315, "positions_angstrom": {"As": [[9.5, 2.45, 13.55], [8.14, 13.26, 12.97], [8.95, 0.35, 11.16], [5.17, 8.73, 2.39], [9.6, 6.21, 0.27], [8.23, 13.06, 9.4], [6.03, 12.14, 12.18], [2.42, 2.47, 4.31], [9.57, 7.14, 8.25], [12.61, 10.49, 0.6], [6.22, 7.0, 14.03], [7.37, 9.48, 8.95], [10.37, 13.25, 1.16], [6.95, 4.4, 12.22], [5.83, 13.23, 9.96], [7.59, 6.32, 6.98], [10.93, 5.07, 7.71], [12.21, 6.55, 6.25], [11.82, 12.38, 11.67], [10.56, 8.52, 6.35], [4.93, 11.7, 3.2], [11.49, 2.5, 0.64], [8.52, 10.87, 10.62], [8.07, 4.25, 0.09], [8.56, 10.61, 7.13], [4.97, 2.24, 5.83]], "Sb": [[13.85, 10.83, 12.57], [10.06, 2.28, 2.93], [8.74, 11.79, 2.89], [13.11, 0.89, 12.28], [11.7, 1.99, 10.02], [1.93, 2.75, 14.22], [1.07, 13.94, 10.93], [7.97, 0.75, 0.67], [11.08, 10.42, 9.93], [0.29, 11.7, 8.11], [8.55, 7.62, 4.77], [10.14, 11.38, 13.58], [2.71, 0.21, 2.95], [0.08, 2.93, 3.02], [11.91, 5.0, 14.04], [6.78, 0.71, 7.12], [6.73, 1.96, 11.01], [10.43, 13.88, 5.97], [4.4, 13.62, 13.78], [5.18, 11.04, 8.51], [9.04, 7.64, 12.36], [4.62, 4.71, 7.0], [12.29, 5.65, 3.78], [3.71, 7.21, 0.77], [1.09, 6.54, 12.55], [8.85, 4.05, 6.28], [13.55, 8.04, 1.12], [1.78, 8.54, 7.02], [0.99, 10.64, 3.75], [0.24, 1.52, 6.96], [2.71, 12.8, 6.71], [12.73, 12.57, 2.32], [11.11, 11.4, 4.49], [1.33, 6.19, 5.26], [4.01, 4.03, 2.76], [11.49, 4.67, 11.16], [2.47, 3.64, 10.37], [3.91, 7.79, 10.21], [8.79, 5.39, 10.6], [6.59, 9.62, 0.26]], "Se": [[1.26, 12.66, 13.24], [3.18, 4.9, 12.69], [11.77, 8.06, 2.99], [2.01, 4.51, 7.2], [13.09, 13.81, 7.91], [4.89, 4.27, 9.59], [0.06, 3.21, 12.5], [3.03, 1.22, 11.62], [8.13, 0.22, 4.91], [3.77, 6.15, 4.32], [3.03, 10.06, 5.27], [0.25, 0.98, 1.3], [5.75, 1.61, 13.68], [9.79, 4.84, 3.55], [8.84, 9.48, 1.65], [1.26, 8.13, 2.72], [3.44, 10.37, 10.36], [11.46, 8.38, 11.58], [4.34, 7.83, 7.66], [2.95, 11.35, 1.89], [11.79, 1.5, 4.71], [13.73, 10.15, 6.2], [1.1, 4.78, 1.46], [8.28, 2.38, 8.44], [6.43, 6.61, 2.12], [2.5, 0.85, 8.0], [4.74, 13.81, 4.49], [1.02, 13.43, 4.73], [1.44, 6.87, 10.0], [13.71, 3.17, 8.79], [7.29, 9.89, 5.24], [6.21, 3.26, 4.02], [2.4, 8.66, 13.28], [6.09, 12.62, 1.29]]}}, "density": {"method": "The volume that VASP's r²SCAN+rVV10 gave after the learned potential's quench.", "known_error": "It was about 4% under the measured density in 32 chalcogenide glasses and films.", "g_per_cm3": 5.38}, "thermal_conductivity": {"method": "Calculated by the harmonic theory of Allen and Feldman, in r²SCAN+rVV10 without spin, by our plane-wave PAW DFT code. That relaxed the cell's atoms again at its volume, to 0.003 eV/Å, and found its force constants by perturbation theory, at 300 eV and Γ. They were interpolated to 4×4×4 wavevectors, with the long-ranged forces of the Born charges. A mode's diffusivity sums its couplings to the others by the heat flux, and we gave that sum's delta function a Gaussian's standard deviation of 0.35 meV, which is four spacings of the lower half of the modes. The modes have Bose–Einstein statistics, and the structure is frozen at every temperature. Anharmonicity, the long free paths of sound waves, any electrons' heat and a film's interfaces are left out.", "known_error": "It usually reads low, and it failed its check on changes. For about 35 chalcogenide glasses and films at room temperature, it gave a median of about 0.75 of the measured value, and 0.6 to 1.15 for eight in ten. Most bulk selenides read about 0.7, as did Ge₂Sb₂Te₅, the best-measured film, while one laboratory's films and two Te-rich glasses mostly read high. It followed the changes among bulk Ge–Ga–Se glasses, but among like tellurides it did worse than assuming none. Other temperatures are unchecked, and many such glasses soften or crystallise below 600 K.", "at_300_k_w_per_m_k": 0.165, "along_x_y_and_z_at_300_k_w_per_m_k": [0.143, 0.182, 0.171], "by_temperature_w_per_m_k": {"100 K": 0.15, "150 K": 0.159, "200 K": 0.162, "250 K": 0.164, "300 K": 0.165, "400 K": 0.166, "500 K": 0.167, "600 K": 0.167}}, "dielectric_response": {"method": "Perturbation theory in r²SCAN+rVV10 by our DFT code, on one shifted k-point, with the ions' part from the harmonic modes at Γ. One soft mode can dominate that part in a cell.", "known_error": "These weren't checked against measurements, and defect levels in a quenched cell's gap can inflate them. In 99 chalcogenide cells the electronic constant was a median 6% above that of a method in VASP, and the static one 9%. In this cell, the program warned that the k-points may be too few for this response.", "electronic_dielectric_constant": 16.3, "static_dielectric_constant": 32.6, "mean_born_charges_e": {"As": -0.43, "Sb": 2.23, "Se": -2.3}}, "run_times": ["r²SCAN+rVV10 relaxation, perturbation theory with a field and Allen–Feldman sums in our DFT code (100 atoms): 1,061 s on 16 vCPUs (AMD EPYC)."]}